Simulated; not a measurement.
{"formula": "Zr4BiAs2P", "space_group": "P-6m2", "property": "orbital make-up of the electronic states", "method": {"name": "r²SCAN, with Löwdin's projections of the states", "program": "our DFT code", "known_error": "In our tests on 61 crystals, our DFT code and VASP agreed within 0.05 eV on a centre and 1 point on a share nine times in ten, but another choice of orbitals often changes a share by 10 to 60% of itself, and typically moves a centre by 0.1 eV, or by 0.3 for an early metal's d and 0.7 for a metal's p."}, "notes": ["Our DFT code projects the states on free atoms' orbitals, made orthogonal by Löwdin's method, and our own script averages over energy, so counts and shares are approximate.", "A shell's centre is the mean energy of the middle 80% of its filled states, over all its element's atoms, and its marks are the means around their 10% and 90% points. Its count includes its share of the bonds, so a formally empty shell has one too.", "Energies are from the Fermi level, and states are counted down to −17 eV. A shell may have gaps between its marks, so its centre is a mean and needn't be a level. Weight in a distant band can pull a mark far out, and the centre too.", "Densities of states are of both spins, and are converged to about 5%, except beside narrow peaks and in dips. Those at the Fermi level are averaged over about 0.1 eV, so beside a steep edge they take in its tail.", "The rest of the states lies in shells that aren't named, such as most elements' outer s, or in no orbital, as between the atoms. Most metals' empty p shells aren't projected on, so their neighbours' counts and shares take in part of that weight.", "These states are calculated without spin–orbit coupling, which would split Bi 6p."], "structure": {"cell": {"a": 3.855, "c": 13.286}, "sites": [["Zr", "2g", 0, 0, 0.377], ["Zr", "2h", "1/3", "2/3", 0.1537], ["Bi", "1a", 0, 0, 0], ["As", "2i", "2/3", "1/3", 0.2633], ["P", "1d", "1/3", "2/3", 0.5]], "relaxed_in": "r²SCAN", "starting_structure": "a calculated one from the Open Quantum Materials Database"}, "values": {"filled_shells": {"Zr 4d": {"electrons_per_atom": 3.1, "centre_eV": -2.87, "lower_mark_eV": null, "upper_mark_eV": -0.5}, "Bi 6s": {"electrons_per_atom": 1.6, "centre_eV": -11.36, "lower_mark_eV": -12.1, "upper_mark_eV": -9.8}, "Bi 6p": {"electrons_per_atom": 3.6, "centre_eV": -2.97, "lower_mark_eV": -4.9, "upper_mark_eV": -1.1}, "As 4s": {"electrons_per_atom": 1.5, "centre_eV": -12.04, "lower_mark_eV": -12.6, "upper_mark_eV": -10.9}, "As 4p": {"electrons_per_atom": 3.7, "centre_eV": -4.12, "lower_mark_eV": -5.5, "upper_mark_eV": -2.8}, "P 3p": {"electrons_per_atom": 3.9, "centre_eV": -3.46, "lower_mark_eV": -5.1, "upper_mark_eV": -2.2}}, "states_at_the_fermi_level_per_eV_per_atom": 0.26, "mean_states_per_eV_per_atom_in_ranges_from_the_fermi_level": {"−1.5 to 0 eV": 0.4, "−0.3 to 0 eV": 0.27, "0 to 0.3 eV": 0.3, "0 to 1.5 eV": 0.61}, "shares_at_the_fermi_level_percent": {"Zr 4d": 87, "As 4p": 3, "Bi 6p": 3, "P 3p": 2, "the rest": 4}, "states_at_the_fermi_level_per_eV_per_atom_of_its_element": {"Zr 4d": 0.46, "Bi 6s": 0.01, "Bi 6p": 0.06, "As 4s": 0.001, "As 4p": 0.033, "P 3p": 0.04}}, "ground_state": {"method": "r²SCAN", "program": "our DFT code", "energy_above_hull_meV_per_atom": 73, "magnetic_order": "none"}, "notes_on_the_results": {"notes": ["Part of Zr 4d lies far down, among the s bands, which pull its lower mark down to −7.6 eV, so that isn't given as a value.", "Within 1.5 eV of the Fermi level the density of states, per eV and atom and averaged over about 0.1 eV, is highest (0.90) at +1.25 eV. Within 1.5 eV of the Fermi level it is lowest (0.17) at the lower end of that range."]}, "run_times": {"this_property": ["Our DFT code, r²SCAN single point with density of states (8 atoms, 363 k-points, 2,000-point k-mesh for the density of states): 37 s on 4 vCPUs (AMD EPYC)."]}}